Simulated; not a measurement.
{"formula": "Sr2CePaAs4", "space_group": "P2/m", "property": "magnetic ground state among collinear orders", "method": {"name": "r²SCAN+rVV10", "program": "dft", "known_error": "On compounds of Ce, Yb and the actinides in our tests, it told rightly whether a magnet has a net moment or is an antiferromagnet in 29 of 41, and gave moments to 30 of 43 that have no magnetic order. Its competing phases and elements may have used any of our builds. Put on one zero, their energies agreed within 0.13 meV per atom in nine of ten, but about one magnetic run in fifty ended in another state."}, "notes": ["The moments are spins alone, and a site's is that within a sphere whose radius is about 0.4 of its atom's shortest bond.", "The values with spin–orbit coupling rest on a further run, with no atom moved and the spins started along c. All the others leave it out. A small change in Ce's spin doesn't show that the coupling matters little.", "The polarisation is averaged over about 0.1 eV.", "Few compounds of Pa have been made, so a missing competing phase is likelier than usual.", "r²SCAN leaves the 4f electron of trivalent Ce at the Fermi level, which can make an insulator a metal. A partly filled 4f shell has several states in r²SCAN, and a calculation can end in one that is up to 0.1 eV per atom above the lowest.", "r²SCAN+rVV10 can give a metal moments that are too large, or that the real one lacks, and can choose the wrong order.", "The moment on Ce is the spin alone, without the orbital moment, which opposes the spin and is usually larger."], "caution": "Some of these results are doubtful; see the notes after them.", "structure": {"cell": {"a": 7.44, "b": 4.302, "c": 7.509, "beta": 109.16}, "sites": [["Sr", "1a", 0, 0, 0], ["Sr", "1e", 0.5, 0.5, 0], ["Ce", "1f", 0, 0.5, 0.5], ["Pa", "1g", 0.5, 0, 0.5], ["As", "2m", 0.2563, 0, 0.7232], ["As", "2n", 0.2721, 0.5, 0.2806]], "relaxed_in": "r²SCAN+rVV10", "starting_structure": "a calculated one from the Alexandria database"}, "values": {"magnetic_order": "ferromagnetic", "kind_of_order_is_decided_in_this_method": false, "net_moment_μB_per_formula_unit": 0.97, "magnetisation_T": 0.05, "site_moments_μB": {"Ce": 0.91}, "with_spin_orbit": {"sizes_of_spin_moments_μB": {"Ce": 0.88}, "net_spin_moment_μB_per_formula_unit": 0.93}, "without_it_on_the_same_k_points": {"sizes_of_spin_moments_μB": {"Ce": 0.91}, "net_spin_moment_μB_per_formula_unit": 0.96}, "list_of_orders": [{"order": "parallel spins", "energy_meV_per_magnetic_atom": 0}, {"order": "spins opposed in none of the Ce–Ce pairs at 4.30 Å, none at 7.44 Å and all at 7.51 Å", "energy_meV_per_magnetic_atom": 0.2}, {"order": "spins opposed in none of the Ce–Ce pairs at 4.30 Å, all at 7.44 Å and all at 7.51 Å", "energy_meV_per_magnetic_atom": 0.5}, {"order": "spins opposed in all of the Ce–Ce pairs at 4.30 Å, all at 7.44 Å and all at 7.51 Å", "energy_meV_per_magnetic_atom": 0.5}]}, "ground_state": {"method": "r²SCAN+rVV10", "program": "dft", "energy_above_hull_meV_per_atom": 11}, "notes_on_the_results": {"notes": ["By their coarse meshes of k-points, the list's energies can be several meV off.", "The magnetic order is undecided, since the lowest states are too close to rank with confidence. One of them has opposed spins and no net moment, and the values are for another.", "This is the lowest state found from nine collinear starts. The list's distances and energies, per Ce, are from rougher runs with fewer k-points, on the structure relaxed from parallel spins. With the full k-points, and relaxed only where that promised a gain, the best other state lies 0.1 meV per Ce higher. The list leaves out further states, from +0.6 up.", "It isn't a half-metal: the minority spin has a gap of 0.65 eV, but the Fermi level lies 0.08 eV above it. DFT can miss strong correlation in the 5f bands of protactinium, so the real states at the Fermi level may be quite different."]}}